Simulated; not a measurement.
{"formula": "Ta5Ge", "space_group": "Cmmm", "property": "orbital make-up of the electronic states", "method": {"name": "r²SCAN, with Löwdin's projections of the states", "program": "our DFT code", "known_error": "In our tests on 61 crystals, our DFT code and VASP agreed within 0.05 eV on a centre and 1 point on a share nine times in ten, but another choice of orbitals often changes a share by 10 to 60% of itself, and typically moves a centre by 0.1 eV, or by 0.3 for an early metal's d and 0.7 for a metal's p."}, "notes": ["Our DFT code projects the states on free atoms' orbitals, made orthogonal by Löwdin's method, and our own script averages over energy, so counts and shares are approximate.", "A shell's centre is the mean energy of the middle 80% of its filled states, over all its element's atoms, and its marks are the means around their 10% and 90% points. Its count includes its share of the bonds, so a formally empty shell has one too.", "Energies are from the Fermi level, and states are counted down to −17 eV. A shell may have gaps between its marks, so its centre is a mean and needn't be a level. Weight in a distant band can pull a mark far out, and the centre too.", "Densities of states are of both spins, and are converged to about 5%, except beside narrow peaks and in dips. Those at the Fermi level are averaged over about 0.1 eV, so beside a steep edge they take in its tail.", "The rest of the states lies in shells that aren't named, such as most elements' outer s, or in no orbital, as between the atoms. Most metals' empty p shells aren't projected on, so their neighbours' counts and shares take in part of that weight.", "These states are calculated without spin–orbit coupling, which would split Ta 5d."], "structure": {"cell": {"a": 4.49, "b": 13.45, "c": 3.472}, "sites": [["Ta", "2a", 0, 0, 0], ["Ta", "4i", 0, 0.3351, 0], ["Ta", "4j", 0, 0.162, 0.5], ["Ge", "2c", 0.5, 0, 0.5]], "relaxed_in": "r²SCAN", "starting_structure": "a calculated one from the Alexandria database"}, "values": {"filled_shells": {"Ta 5d": {"electrons_per_atom": 4.0, "centre_eV": -1.94, "lower_mark_eV": -4.4, "upper_mark_eV": -0.4}, "Ge 4s": {"electrons_per_atom": 1.3, "centre_eV": -9.54, "lower_mark_eV": -10.7, "upper_mark_eV": -5.5}, "Ge 4p": {"electrons_per_atom": 3.1, "centre_eV": -3.62, "lower_mark_eV": -5.9, "upper_mark_eV": -0.9}}, "states_at_the_fermi_level_per_eV_per_atom": 0.58, "mean_states_per_eV_per_atom_in_ranges_from_the_fermi_level": {"−1.5 to 0 eV": 1.15, "−0.3 to 0 eV": 0.93, "0 to 0.3 eV": 0.46, "0 to 1.5 eV": 0.49}, "shares_at_the_fermi_level_percent": {"Ta 5d": 83, "Ge 4p": 3, "Ge 4s": 1, "the rest": 13}, "states_at_the_fermi_level_per_eV_per_atom_of_its_element": {"Ta 5d": 0.58, "Ge 4s": 0.019, "Ge 4p": 0.11}}, "ground_state": {"method": "r²SCAN", "program": "our DFT code", "energy_above_hull_meV_per_atom": 104, "magnetic_order": "none"}, "notes_on_the_results": {"notes": ["Within 1.5 eV of the Fermi level the density of states, per eV and atom and averaged over about 0.1 eV, is highest (1.56) at −0.95 eV. It stays above half of that from −1.98 to −0.08 eV, which reaches beyond those 1.5 eV. Within 1.5 eV of the Fermi level it is lowest (0.36) at +1.05 eV."]}, "run_times": {"this_property": ["Our DFT code, r²SCAN single point with density of states (6 atoms, 640 k-points, 4,864-point k-mesh for the density of states): 25 s on 16 vCPUs (AMD EPYC)."]}}